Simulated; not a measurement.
{"formula": "LiCrGe2O6", "space_group": "P2_1/c", "property": "relaxed structure and formation energy", "method": {"name": "r²SCAN+U (U = 1 eV on Cr)", "program": "dft", "known_error": "On oxides and halides with a U in our tests, it missed measured formation enthalpies by 0.03 eV per atom and volumes by 1% on average. Its competing phases and elements may have used any of our builds. Put on one zero, their energies agreed within 0.13 meV per atom in nine of ten, but about one magnetic run in fifty ended in another state."}, "notes": ["A learned potential took the relaxation's first steps, and DFT finished it. No distortion of lower symmetry was looked for, except any that an order of spins or orbitals brings, so the crystal may be unstable against one.", "The hull is built from a list of measured and predicted phases of these elements, in the same method. Most of those were relaxed by a learned potential and then loosely by DFT, which in a few left the potential's cell as it was.", "The energies of the metals with a U, and of O₂, F₂ and Cl₂, each have a shift that is fitted to measured formation enthalpies.", "A label such as Ge1 counts that element's sites, in the structure's order.", "The formation energy is relative to bcc Li, Cr's fitted energy, diamond Ge and O₂'s fitted energy.", "In our tests on oxides, the gap in r²SCAN with a U missed measured ones by 0.5 eV on average, and was about as often too wide as too narrow.", "r²SCAN+U can choose the wrong magnetic order, or give one to a crystal that really has none."], "caution": "Some of these results are doubtful; see the notes after them.", "values": {"formation_energy_eV_per_atom": -2.113, "energy_above_hull_meV_per_atom": 29, "band_gap_eV": 3.09, "gap_is_direct": false, "least_direct_gap_eV": 3.2, "density_g_per_cm3": 4.59, "volume_Å3_per_atom": 10.85, "magnetic_order": "ferromagnetic", "kind_of_order_is_decided_in_this_method": false, "net_moment_μB_per_formula_unit": 3.0, "dimensions_of_bonding": 3, "is_polar": false, "nearest_neighbours_Å": {"Ge–O": 1.71, "Cr–O": 1.92, "Li–O": 2.03}, "neighbours": {"Li": "6 O at 2.03 to 2.37 Å [LiO₆ octahedron, uneven bonds, angles 74 to 114°]", "Cr": "6 O at 1.92 to 2.06 Å [CrO₆ octahedron, angles 80 to 99°]", "Ge1 and Ge2": "4 O at 1.71 to 1.77 Å [GeO₄ tetrahedron, angles 101 to 118°]", "O1 and O5": "2 Ge at 1.75 to 1.77 Å (123 to 127° apart) and 1 Li at 2.16 to 2.37 Å", "O2": "1 Ge at 1.72 Å, 1 Cr at 1.95 Å and 1 Li at 2.03 Å", "O3 and O4": "1 Ge at 1.77 Å, 2 Cr at 2.00 to 2.06 Å and 1 Li at 2.08 to 2.09 Å", "O6": "1 Ge at 1.71 Å, 1 Cr at 1.92 Å (Ge–O–Cr 148°) and 1 Li at 2.29 Å"}, "shortest_distances_of_other_pairs_Å": {"Li–Ge": 2.87, "Li–Cr": 3.04, "Cr–Cr": 3.11, "Ge–Ge": 3.11, "Cr–Ge": 3.23}, "lowest_mixture_of_other_formulas": [{"formula": "LiCrGeO4", "space_group": "Imma", "share_of_atoms": 0.7, "formation_energy_eV_per_atom": -2.239, "structure_is_from": "Alexandria"}, {"formula": "GeO2", "space_group": "P4_2/mnm", "share_of_atoms": 0.3, "formation_energy_eV_per_atom": -1.917, "structure_is_from": "the Materials Project"}], "energy_above_that_mixture_meV_per_atom": 29}, "measured": ["Measured at 295 K: a = 9.520 Å, b = 8.719 Å, c = 5.341 Å and β = 103.15° (Redhammer et al., Acta Crystallographica C, 2008; COD 2016855). The relaxed volume is 0.5% larger. In the measured cell, the relaxed fractional coordinates put every atom within 0.05 Å of its measured place.", "The measured magnetic order is antiferromagnetic, at low temperature (quoted by Janson et al., arXiv:1402.5054, 2014).", "The measured ordered moment of its Cr atoms is 2.33 μB (quoted by Janson et al., arXiv:1402.5054, 2014).", "The measured Néel temperature is 4.8 K (quoted by Janson et al., arXiv:1402.5054, 2014).", "The measured Weiss temperature is −6.5 K (quoted by Janson et al., arXiv:1402.5054, 2014).", "A real order can be non-collinear, or repeat over a longer distance than any of the few arrangements that are calculated.", "An ordered moment that is measured by neutrons includes the orbital part, and in an antiferromagnet is lowered by zero-point fluctuations of the spins, while a calculated one is the spin within a sphere.", "Measured: volume 10.79 Å³/atom (295 K, diffraction)."], "structure": {"cell": {"a": 9.528, "b": 8.738, "c": 5.349, "beta": 103}, "sites": [["Li", "4e", 0.2439, 0.0097, 0.461], ["Cr", "4e", 0.2486, 0.6593, 0.4599], ["Ge", "4e", 0.0548, 0.1588, 0.8259], ["Ge", "4e", 0.4527, 0.1558, 0.2284], ["O", "4e", 0.1126, 0.1863, 0.1603], ["O", "4e", 0.133, 0.5048, 0.2428], ["O", "4e", 0.1359, 0.6679, 0.7403], ["O", "4e", 0.3575, 0.6667, 0.1823], ["O", "4e", 0.3817, 0.2079, 0.4939], ["O", "4e", 0.3855, 0.5257, 0.6713]], "relaxed_in": "r²SCAN+U (U = 1 eV on Cr)", "before_relaxation": {"source": "a measured one from the Crystallography Open Database", "space_group": "P2_1/c", "cell": {"a": 9.52, "b": 8.719, "c": 5.341, "beta": 103.15}, "sites": [["Li", "4e", 0.2429, 0.0141, 0.4639], ["Cr", "4e", 0.2487, 0.6599, 0.4614], ["Ge", "4e", 0.0542, 0.1584, 0.8246], ["Ge", "4e", 0.4532, 0.1556, 0.2266], ["O", "4e", 0.1129, 0.1891, 0.1577], ["O", "4e", 0.1308, 0.5072, 0.2447], ["O", "4e", 0.1359, 0.6679, 0.7409], ["O", "4e", 0.3573, 0.6675, 0.1841], ["O", "4e", 0.3824, 0.2094, 0.4903], ["O", "4e", 0.3858, 0.5259, 0.6688]]}}, "notes_on_the_results": {"notes": ["Another state ties with parallel spins, which are shown by convention.", "Through its 6 O, Li shares edges with 3 Cr and 1 Ge, and corners with 6 Ge. Through its 6 O, Cr shares edges with 3 Li and 2 Cr, and corners with 6 Ge. Through its 4 O, Ge1 shares corners with 4 Li, 3 Cr and 2 Ge (Ge–O–Ge 123°). Through its 4 O, Ge2 shares an edge with 1 Li, and corners with 2 Li, 3 Cr and 2 Ge (Ge–O–Ge 127°).", "Another structure of this formula, one from the Materials Project in space group C2/c, lies 14 meV per atom above the crystal.", "The relaxed crystal is itself among the listed phases, one from the Materials Project, and the Materials Project or the COD lists a sample in its space group.", "The magnetic order is undecided, since the lowest states are too close to rank with confidence.", "The gap depends on the order: in r²SCAN+U and on the same k-points, another state, with opposed spins and no net moment, has a gap that is 0.13 eV wider.", "Occupations of the d shells' natural orbitals, out of 1 for each spin, with U = 1 eV on Cr: Cr, majority 0.98 × 3, 0.29, 0.28 and minority 0.23, 0.22, 0.09 × 2, 0.07.", "The band gap is indirect, from a point near k = (0.5, 0.42, 0) to a point near k = (0.39, 0, −0.42). Both edges of the gap belong to the majority spin. The least direct gap within one spin lies at a point near k = (0.36, 0.05, −0.41). Here k is in the reciprocal axes of the conventional cell."]}, "run_times": {"relaxation_and_ground_state": ["r²SCAN+U single point, 20 runs (spin-polarised): from 7 s (40 atoms, 16 k-points, light settings) to 78 s (40 atoms, 96 k-points) on 16 vCPUs, summing to 7.8 min.", "r²SCAN+U single point (40 atoms, 16 k-points, light settings): 15 s on 4 vCPUs (AMD EPYC).", "r²SCAN+U relaxation (40 atoms, 24 k-points, spin-polarised, 6 steps): 26 s on 16 vCPUs (AMD EPYC).", "r²SCAN+U single point with band energies, 3 runs (40 atoms, 96 k-points, spin-polarised): from 27 s (bands at 23 k-points) to 57 s (bands at 68 k-points) on 16 vCPUs (AMD EPYC), summing to 2.2 min.", "Together these used 2.8 vCPU-hours."]}}